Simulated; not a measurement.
{"formula": "K3NpCl6", "space_group": "R-3", "property": "band gap", "method": {"name": "HSE06, without phonons or spin–orbit coupling", "program": "dft", "known_error": "We have no test on such magnets, and in our tests on four magnetic dioxides of actinides HSE06 missed the measured gap by 0.3 eV on average."}, "notes": ["Spin–orbit coupling, which is left out, splits a partly filled f shell, and may change this gap markedly.", "Coordinates of k are in the reciprocal axes of the conventional cell.", "The remaining notes are on the crystal's structure and ground state.", "A partly filled 5f shell has several states in r²SCAN, and a calculation can end in one that is up to 0.1 eV per atom above the lowest, with another gap and another ranking of the magnetic orders.", "The ground state's moments on neptunium are the spins alone, without the orbital moments that spin–orbit coupling brings. The real moments on neptunium, and their order, may be quite different, or they may vanish.", "r²SCAN puts the filled 5f levels of neptunium too high and the empty ones too low, so the real gap may be much wider than r²SCAN's, as it was by 1.5 to 2 eV in our tests of three dioxides.", "r²SCAN+rVV10 can choose the wrong magnetic order, or give one to a crystal that really has none."], "caution": "The crystal's structure or ground state is in some doubt; see the notes after the results.", "values": {"band_gap_eV": 3.82, "gap_type": "direct", "valence_top_at": "Γ", "conduction_bottom_at": "Γ", "least_direct_gap_eV": 3.82, "band_gap_with_spin_orbit_eV": null}, "structure": {"cell": {"a": 7.806, "c": 19.085}, "sites": [["K", "3a", 0, 0, 0], ["K", "6c", 0, 0, 0.2851], ["Np", "3b", 0, 0, 0.5], ["Cl", "18f", 0.0341, 0.294, 0.5875]], "relaxed_in": "r²SCAN+rVV10", "starting_structure": "a calculated one from the Open Quantum Materials Database"}, "ground_state": {"method": "r²SCAN+rVV10", "program": "dft", "energy_above_hull_meV_per_atom": 64, "band_gap_eV": 1.9, "band_gap_with_spin_orbit_eV": 1.86, "magnetic_order": "ferromagnetic", "kind_of_order_is_decided_in_this_method": false}, "notes_on_the_results": {"notes": ["Both edges belong to the majority spin.", "The conduction bands are as low at the zone-boundary point k = (0.5, 0, 0.5), to within 0.01 eV.", "HSE06 with spin–orbit coupling isn't set up here for magnets. The change that the coupling makes in r²SCAN+rVV10 would leave a gap of 3.78 eV, but what it does to this partly filled shell there needn't hold in HSE06.", "The remaining notes are on the crystal's structure and ground state.", "The magnetic order is undecided, since the lowest states are too close to rank with confidence. The spins lie 7.8 Å or more apart and hardly couple, so they would be paramagnetic at all but the lowest temperatures."]}, "run_times": {"this_property": ["HSE06 single point with band energies, 2 runs (10 atoms, 3×3×3 k-mesh, bands at 3 k-points, spin-polarised): 68 s to 2.9 min each on 16 vCPUs.", "PBEsol+U single point, 3 runs (10 atoms, 2×2×2 k-mesh, spin-polarised): 12 to 41 s each on 4 vCPUs (Intel Xeon), summing to 85 s.", "PBEsol+U search for the lowest filling of the orbitals (10 atoms, 2×2×2 k-mesh, spin-polarised, light settings): 1.9 min on 4 vCPUs (Intel Xeon).", "Together these used 78 vCPU-minutes."]}}